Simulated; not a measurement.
{"material": "AlN with Mg on 16.7% of the cation sites and Zr on 16.7% of the cation sites, as a (0001) film at +3% biaxial strain", "wanted": "its permittivity, stiffness and piezoelectric constants", "series": ["AlN with 8 Mg on cation sites and 8 X on cation sites, in a cell of 48 formula units, as a film at +3% strain: the element X changes", "AlN with n Mg on cation sites and n Zr on cation sites, in a cell of 48 formula units, as a film at +3% strain: the number n changes", "AlN with 8 Mg on cation sites and 8 Zr on cation sites, in a cell of 48 formula units, as a film: the strain changes", "AlN with 8 X on cation sites and 8 Zr on cation sites, in a cell of 48 formula units, as a film at +3% strain: the element X changes"], "method": "Plane-wave PAW DFT in our DFT code, at 0 K, in a neutral periodic cell of 48 formula units, Al32Mg8Zr8N48, with a smooth cutoff centred at 570 eV (510 in HSE06). Structures were searched with the learned potential PET-MAD, and relaxed on the forces of r²SCAN+rVV10. The cations are in one fixed quasi-random arrangement. The film is a bulk cell with no surfaces, whose plane is held at this strain from the same composition's stress-free wurtzite phase (positive is tensile). Its height is free. Values in r²SCAN, PBEsol and LDA are each relaxed again in that functional, on its own lattice. Gaps are between the last filled and the first empty level on four k-points that include Γ, after a search for lower electronic states, and HSE06's are on the r²SCAN+rVV10 structures. Optical permittivities and Born charges are by perturbation theory, on k-points that our DFT code refines. The ions' harmonic response, the stiffness and the Berry phases are by finite differences on the k-point (¼, ¼, ¼).", "definitions": "Permittivities are relative and at fixed strain, stiffnesses are at fixed field, and piezoelectric constants are the proper ones. All are those of one domain, with no part from moving walls, hopping defects or a change of phase. Axis 3 is c, from a cation to the anion that it bonds along c, and the tensors are averaged about it. d33f = e33/C33 and e31f = e31 − e33·C13/C33 are a clamped film's, kt² = e33²/(e33² + ε₀·ε33·C33), and the sound speed is the longitudinal one at open circuit. Stiffnesses are the slopes of the stress in the strained state, and C13 is that of σ3. The effective polar frequency is that at which one vibration with all the Born charges' strength would give the ions' part of the permittivity. The shifts are means along axis 3, for a field or a strain along it, and linearity is tested only there. Coordinations are Hoppe's effective ones.", "known_errors": ["Mean errors of r²SCAN+rVV10 against measurements at room temperature, with marks that were set beforehand: undoped wurtzites' stiffness, 5% on 15 values (mark 10%); undoped wurtzites' piezoelectric constants, 17% on 6 values (mark 20%); undoped wurtzites' static permittivity, 8% on 5 values (mark 15%); AlScN's stiffness, 5% on 14 values (mark 10%) and 8% on 6 changes with doping (mark 50%); AlScN's piezoelectric constants e, 10% on 11 values (mark 20%) and 22% on 2 changes with doping (mark 50%); AlScN's piezoelectric constants d, 13% on 7 values (mark 30%); d33 in wurtzite alloys other than AlScN, 57% on 4 values (mark 30%), which misses; their gain in d33, 37% on 6 changes with doping (mark 50%); AlN alloys' coupling, 36% on 7 values (mark 30%) and 65% on 2 changes with doping (mark 50%), which misses; AlN alloys' sound speed, 6% on 5 values (mark 7%) and 20% on 3 changes with doping (mark 50%); AlN alloys' static permittivity, 19% on 8 values (mark 20%); wurtzites' optical permittivity, 12% on 11 values (mark 10%) and 37% on 5 changes with doping (mark 50%), which misses.", "For AlN and its alloys alone, the sizes were off by these amounts: static permittivity −35 to +15% (9 values); constants e −13 to +24% (14 values); constants d −22 to +28% (9 values); coupling −4 to +94% (7 values); stiffness −16 to +14% (19 values); optical permittivity −6 to −3% (3 values).", "Most alloys' measured values are films' or resonators', and laboratories differ by up to about half, so that error may not all be the method's. Strained films, GaN's piezoelectric constants and hosts other than AlN, GaN and ZnO weren't checked against measurements.", "Against denser k-meshes, in three alloys, the semilocal permittivities, stiffnesses and e33 moved by 0.2% at most, and the shears' e by under 2%.", "In 8 polar cells VASP, along our DFT code's patterns of shifts, differed on average by 12.6% in the ions' part of ε33, 1.2% in e33 and 0.3% in C33.", "In 12 nitride alloys, the standard deviation between two or three quasi-random arrangements was 0 to 8% in e33, 1 to 12% in d33f and 0 to 5% in ε33."], "phases": {"wurtzite": {"static_permittivity_33": {"r²SCAN+rVV10": 15.3, "r²SCAN": 15.18, "PBEsol": 16.97, "LDA": 16.73}, "static_permittivity_11": {"r²SCAN+rVV10": 9.91, "r²SCAN": 9.96, "PBEsol": 10.49, "LDA": 10.25}, "optical_permittivity_33": {"r²SCAN+rVV10": 5.24, "r²SCAN": 5.21, "PBEsol": 5.82, "LDA": 5.73}, "optical_permittivity_11": {"r²SCAN+rVV10": 4.99, "r²SCAN": 4.97, "PBEsol": 5.47, "LDA": 5.39}, "e33_C_per_m2": {"r²SCAN+rVV10": 3.41, "r²SCAN": 3.31, "PBEsol": 3.7, "LDA": 3.82}, "e31_C_per_m2": {"r²SCAN+rVV10": -0.6, "r²SCAN": -0.55, "PBEsol": -0.67, "LDA": -0.73}, "e15_C_per_m2": {"r²SCAN+rVV10": -0.1, "r²SCAN": -0.09, "PBEsol": -0.12, "LDA": -0.14}, "d33f_pm_per_V": {"r²SCAN+rVV10": 21.3, "r²SCAN": 20.37, "PBEsol": 27.58, "LDA": 27.63}, "e31f_C_per_m2": {"r²SCAN+rVV10": -3.15, "r²SCAN": -2.92, "PBEsol": -3.97, "LDA": -4.27}, "thickness_coupling_kt2_percent": {"r²SCAN+rVV10": 34.9, "r²SCAN": 33.4, "PBEsol": 40.4, "LDA": 41.6}, "C33_GPa": {"r²SCAN+rVV10": 160, "r²SCAN": 162, "PBEsol": 134, "LDA": 138}, "C11_GPa": {"r²SCAN+rVV10": 277, "r²SCAN": 275, "PBEsol": 263, "LDA": 277}, "C12_GPa": {"r²SCAN+rVV10": 118, "r²SCAN": 114, "PBEsol": 119, "LDA": 128}, "C13_GPa": {"r²SCAN+rVV10": 120, "r²SCAN": 116, "PBEsol": 120, "LDA": 128}, "C44_GPa": {"r²SCAN+rVV10": 116, "r²SCAN": 115, "PBEsol": 109, "LDA": 115}, "sound_speed_along_c_km_per_s": {"r²SCAN+rVV10": 8.23, "r²SCAN": 8.22, "PBEsol": 7.88, "LDA": 7.98}, "gap_eV": {"r²SCAN+rVV10": 2.04, "r²SCAN": 2.09, "PBEsol": 1.64, "LDA": 1.56, "HSE06": 2.82}, "lattice_constants_A": {"r²SCAN+rVV10": [3.34, 4.858], "r²SCAN": [3.344, 4.877], "PBEsol": [3.348, 4.828], "LDA": [3.323, 4.776]}, "what_explains_them_in_r²SCAN+rVV10": {"c_over_a": 1.454, "mean_u": 0.4077, "least_and_most_buckling_of_a_column_A": [0.23, 0.57], "volume_per_cation_site_A3": 23.47, "density_g_per_cm3": 3.626, "by_element": {"Al": {"coordination": 3.9, "bond_A": 1.924, "bader_charge_e": 2.49, "born_charge_11_33_e": [2.63, 2.82], "shift_against_N_pm_per_MV_per_cm": 0.33, "shift_against_N_pm_per_percent_of_strain": 1.47}, "Mg": {"coordination": 4.0, "bond_A": 2.096, "bader_charge_e": 1.7, "born_charge_11_33_e": [1.84, 2.08], "shift_against_N_pm_per_MV_per_cm": 0.48, "shift_against_N_pm_per_percent_of_strain": 2.24}, "Zr": {"coordination": 4.1, "bond_A": 2.091, "bader_charge_e": 2.31, "born_charge_11_33_e": [3.82, 4.43], "shift_against_N_pm_per_MV_per_cm": 0.65, "shift_against_N_pm_per_percent_of_strain": 2.43}, "N": {"coordination": 3.8, "bond_A": 1.967, "bader_charge_e": -2.33, "born_charge_11_33_e": [-2.7, -2.97]}}, "mean_stress_in_the_plane_GPa": 8.2, "effective_polar_frequency_11_33_per_cm": [570, 436], "ions'_part_of_the_permittivity_33": {"linear": 10.05, "between fields of ±1 MV/cm": 10.03}, "with_the_ions_clamped": {"e33_C_per_m2": -0.26, "C33_GPa": 345}, "ions'_part_of_e33_C_per_m2": {"linear": 3.67, "between strains of ±0.5%": 3.68}}}}, "changes": {"from": "AlN with Mg on 16.7% of the cation sites and Zr on 16.7% of the cation sites, as a (0001) film at 0% biaxial strain", "the wurtzite phase's static permittivity along c": {"r²SCAN+rVV10": 2.51, "r²SCAN": 2.4, "PBEsol": 3.22, "LDA": 3.19, "methods_agree_on_the_sign": "yes"}, "the wurtzite phase's e33, in C/m²": {"r²SCAN+rVV10": 1.04, "r²SCAN": 1.02, "PBEsol": 1.21, "LDA": 1.2, "methods_agree_on_the_sign": "yes"}, "the wurtzite phase's d33 with its plane clamped, in pm/V": {"r²SCAN+rVV10": 11.13, "r²SCAN": 10.59, "PBEsol": 15.61, "LDA": 15.51, "methods_agree_on_the_sign": "yes"}, "the wurtzite phase's thickness coupling kt², in %": {"r²SCAN+rVV10": 17.4, "r²SCAN": 16.9, "PBEsol": 20.7, "LDA": 20.7, "methods_agree_on_the_sign": "yes"}, "the wurtzite phase's C33, in GPa": {"r²SCAN+rVV10": -73, "r²SCAN": -72, "PBEsol": -74, "LDA": -78, "methods_agree_on_the_sign": "yes"}}, "r²SCAN+rVV10_structure_of_the_wurtzite_phase": {"cell_A": [[10.021, 0.0, 0.0], [0.0, 11.571, 0.0], [0.0, 0.0, 9.716]], "fractional_positions": {"Al": "0.9937 0.0092 0.0019; 0.1662 0.2400 0.0054; 0.0022 0.1603 0.2539; 0.9920 0.0064 0.5052; 0.1580 0.2502 0.5046; 0.9980 0.1704 0.7529; 0.1683 0.4075 0.7508; 0.9944 0.6733 0.2584; 0.1620 0.9315 0.2540; 0.9935 0.4953 0.5162; 0.9875 0.6697 0.7465; 0.1648 0.9341 0.7523; 0.3312 0.1675 0.2602; 0.5055 0.4019 0.2560; 0.5077 0.2449 0.5150; 0.3388 0.4932 0.0077; 0.5052 0.7540 0.9911; 0.5058 0.9269 0.2595; 0.5145 0.7558 0.5119; 0.4996 0.9146 0.7521; 0.8327 0.2379 0.9988; 0.6658 0.1573 0.2571; 0.6705 0.9964 0.5039; 0.8320 0.2431 0.5075; 0.6729 0.1598 0.7491; 0.8251 0.4094 0.7512; 0.6573 0.4983 0.9930; 0.8353 0.9249 0.2561; 0.6734 0.5014 0.5127; 0.8282 0.7554 0.5069; 0.6717 0.6683 0.7592; 0.8360 0.9242 0.7552", "Mg": "0.1627 0.4065 0.2433; 0.3384 0.0013 0.0001; 0.3394 0.0032 0.4908; 0.3286 0.1604 0.7354; 0.5043 0.4175 0.7409; 0.3430 0.6638 0.7526; 0.6694 0.9944 0.9975; 0.8300 0.7634 0.9920", "Zr": "0.9985 0.4965 0.9785; 0.1592 0.7626 0.9786; 0.1631 0.7592 0.5060; 0.4997 0.2478 0.9784; 0.3365 0.6710 0.2288; 0.3310 0.4900 0.4900; 0.8333 0.4085 0.2455; 0.6729 0.6706 0.2352", "N": "0.9978 0.0032 0.2000; 0.1627 0.2335 0.1997; 0.9941 0.1672 0.4489; 0.1451 0.4143 0.4563; 0.9990 0.0084 0.6980; 0.1484 0.2547 0.6969; 0.9988 0.1724 0.9492; 0.1800 0.4093 0.9551; 0.9935 0.5160 0.1941; 0.1531 0.7600 0.2096; 0.9880 0.6598 0.4589; 0.1459 0.9243 0.4475; 0.9952 0.4979 0.7183; 0.1523 0.7579 0.7214; 0.9927 0.6673 0.9399; 0.1531 0.9331 0.9488; 0.3347 0.0015 0.2265; 0.5043 0.2435 0.2048; 0.3331 0.1910 0.4561; 0.5212 0.4097 0.4551; 0.3330 0.9820 0.7013; 0.5162 0.2419 0.7087; 0.3230 0.1717 0.9517; 0.4970 0.4270 0.9548; 0.3476 0.4904 0.2135; 0.5052 0.7670 0.1935; 0.3463 0.6748 0.4516; 0.5195 0.9082 0.4508; 0.3185 0.4933 0.6960; 0.5176 0.7494 0.7032; 0.3386 0.6607 0.9821; 0.5003 0.9047 0.9437; 0.6698 0.9998 0.2135; 0.8337 0.2343 0.1977; 0.6700 0.1641 0.4536; 0.8332 0.4142 0.4603; 0.6708 0.9984 0.6994; 0.8336 0.2493 0.7008; 0.6795 0.1658 0.9429; 0.8173 0.4058 0.9562; 0.6572 0.4895 0.1945; 0.8446 0.7614 0.2109; 0.6708 0.6636 0.4521; 0.8363 0.9171 0.4542; 0.6831 0.5088 0.7044; 0.8312 0.7539 0.7030; 0.6600 0.6598 0.9616; 0.8485 0.9278 0.9435"}}, "run_times": ["one phase's search with PET-MAD, and its r²SCAN+rVV10 relaxations in our DFT code (96 atoms): 170 s on 4 vCPUs (AMD EPYC).", "one phase's search with PET-MAD, and its r²SCAN+rVV10 relaxations in our DFT code (96 atoms): 181 s on 8 vCPUs (AMD EPYC).", "one phase's r²SCAN+rVV10 relaxations in our DFT code as a clamped film, with starts and steps from PET-MAD (96 atoms): 534 s on 8 vCPUs (Intel Xeon).", "r²SCAN+rVV10 relaxations and responses to fields and strains, for 1 phase, in our DFT code (96 atoms): 852 s on 16 vCPUs (AMD EPYC).", "the phases relaxed again in r²SCAN, in our DFT code, with steps from PET-MAD (96 atoms): 261 s on 8 vCPUs (Intel Xeon).", "r²SCAN relaxations and responses to fields and strains, for 1 phase, in our DFT code (96 atoms): 1,524 s on 16 vCPUs (Intel Xeon).", "the phases relaxed again in PBEsol, in our DFT code, with steps from PET-MAD (96 atoms): 103 s on 8 vCPUs (Intel Xeon).", "PBEsol relaxations and responses to fields and strains, for 1 phase, in our DFT code (96 atoms): 321 s on 16 vCPUs (AMD EPYC).", "the phases relaxed again in LDA, in our DFT code, with steps from PET-MAD (96 atoms): 128 s on 8 vCPUs (Intel Xeon).", "LDA relaxations and responses to fields and strains, for 1 phase, in our DFT code (96 atoms): 379 s on 16 vCPUs (AMD EPYC).", "HSE06 single points in our DFT code, with a search for lower electronic states (96 atoms): 138 s on 16 vCPUs (AMD EPYC)."]}